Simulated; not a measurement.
{"formula": "Cs2PaBr5Cl", "space_group": "I4mm", "property": "band gap", "method": {"name": "HSE06, without phonons or spin–orbit coupling", "program": "dft", "known_error": "We have no test on such magnets, and in our tests on four magnetic dioxides of actinides HSE06 missed the measured gap by 0.3 eV on average."}, "notes": ["Spin–orbit coupling, which is left out, splits a partly filled f shell, and may change this gap markedly.", "Coordinates of k are in the reciprocal axes of the conventional cell.", "The remaining notes are on the crystal's structure and ground state.", "Few compounds of Pa have been made, so a missing competing phase is likelier than usual.", "A partly filled 5f shell has several states in r²SCAN, and a calculation can end in one that is up to 0.1 eV per atom above the lowest, with another gap and another ranking of the magnetic orders.", "r²SCAN puts the filled 5f levels of protactinium too high and the empty ones too low, so the real gap may be much wider than r²SCAN's, as it was by 1.5 to 2 eV in our tests of three dioxides.", "r²SCAN+rVV10 can choose the wrong magnetic order, or give one to a crystal that really has none."], "caution": "The crystal's structure or ground state is in some doubt; see the notes after the results.", "values": {"band_gap_eV": 3.31, "gap_type": "direct", "valence_top_at": "zone-boundary point k = (0.5, 0, 0.5)", "conduction_bottom_at": "zone-boundary point k = (0.5, 0, 0.5)", "least_direct_gap_eV": 3.31, "band_gap_with_spin_orbit_eV": null}, "structure": {"cell": {"a": 7.785, "c": 10.9}, "sites": [["Cs", "4b", 0, 0.5, 0], ["Pa", "2a", 0, 0, 0.2478], ["Br", "2a", 0, 0, 0.5042], ["Br", "8c", 0.2541, 0.2541, 0.2509], ["Cl", "2a", 0, 0, 0.0069]], "relaxed_in": "r²SCAN+rVV10", "starting_structure": "a calculated one from the Alexandria database"}, "ground_state": {"method": "r²SCAN+rVV10", "program": "dft", "energy_above_hull_meV_per_atom": 3, "band_gap_eV": 1.23, "band_gap_with_spin_orbit_eV": 1.04, "magnetic_order": "ferromagnetic", "kind_of_order_is_decided_in_this_method": false}, "notes_on_the_results": {"notes": ["Both edges belong to the majority spin.", "The valence bands are as high at the zone-boundary point k = (0.5, 0.5, 0.5), to within 0.01 eV.", "HSE06 with spin–orbit coupling isn't set up here for magnets. The change that the coupling makes in r²SCAN+rVV10 would leave a gap of 3.12 eV, but what it does to this partly filled shell there needn't hold in HSE06.", "The remaining notes are on the crystal's structure and ground state.", "The ground state's moments on protactinium are the spins alone, without the orbital moments that spin–orbit coupling brings. The real moments on protactinium, and their order, may be quite different, or they may vanish.", "The magnetic order is undecided, since the lowest states are too close to rank with confidence. The spins lie 7.7 Å or more apart and hardly couple, so they would be paramagnetic at all but the lowest temperatures.", "The gap depends on the order: in r²SCAN+rVV10 and on the same k-points, another state, with opposed spins and no net moment, has a gap that is 0.06 eV wider."]}, "run_times": {"this_property": ["HSE06 single point with band energies, 2 runs (9 atoms, 3×3×3 k-mesh, bands at 5 k-points, spin-polarised): 2.2 to 3.1 min each on 16 vCPUs.", "PBEsol+U single point, 2 runs (9 atoms, 2×2×2 k-mesh, spin-polarised): 14 to 15 s each on 4 vCPUs (Intel Xeon).", "PBEsol+U search for the lowest filling of the orbitals (9 atoms, 2×2×2 k-mesh, spin-polarised, light settings): 9 s on 4 vCPUs (Intel Xeon).", "Together these used 87 vCPU-minutes."]}}